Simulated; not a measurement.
{"formula": "Fe5Co3", "space_group": "C2/m", "property": "orbital make-up of the electronic states", "method": {"name": "r²SCAN, with Löwdin's projections of the states", "program": "our DFT code", "known_error": "In our tests on 61 crystals, our DFT code and VASP agreed within 0.05 eV on a centre and 1 point on a share nine times in ten, but another choice of orbitals often changes a share by 10 to 60% of itself, and typically moves a centre by 0.1 eV, or by 0.3 for an early metal's d and 0.7 for a metal's p."}, "notes": ["Our DFT code projects the states on free atoms' orbitals, made orthogonal by Löwdin's method, and our own script averages over energy, so counts and shares are approximate.", "A shell's centre is the mean energy of the middle 80% of its filled states, over all its element's atoms, and its marks are the means around their 10% and 90% points. Its count includes its share of the bonds, so a formally empty shell has one too.", "Energies are from the Fermi level, and states are counted down to −12 eV. A shell may have gaps between its marks, so its centre is a mean and needn't be a level. Weight in a distant band can pull a mark far out, and the centre too.", "Densities of states are of both spins, and are converged to about 5%, except beside narrow peaks and in dips. Those at the Fermi level are averaged over about 0.1 eV, so beside a steep edge they take in its tail.", "The rest of the states lies in shells that aren't named, such as most elements' outer s, or in no orbital, as between the atoms. Most metals' empty p shells aren't projected on, so their neighbours' counts and shares take in part of that weight.", "The remaining notes are on the crystal's structure and ground state.", "r²SCAN puts the magnetic metals Cr, Fe and Co too low in energy beside many of their compounds, so one that has been made can seem unstable, most of all where that element is among its competing phases.", "r²SCAN can give a metal moments that are too large, or that the real one lacks, and can choose the wrong order."], "caution": "The crystal's structure or ground state is in some doubt; see the notes after the results.", "structure": {"cell": {"a": 9.038, "b": 2.83, "c": 8.047, "beta": 116.97}, "sites": [["Fe", "2a", 0, 0, 0], ["Fe", "4i", 0.2522, 0, 0.3729], ["Fe", "4i", 0.497, 0, 0.2514], ["Co", "2c", 0, 0, 0.5], ["Co", "4i", 0.2509, 0, 0.8763]], "relaxed_in": "r²SCAN", "starting_structure": "a calculated one from the Alexandria database"}, "values": {"filled_shells": {"Fe 3d": {"electrons_per_atom": 6.7, "centre_eV": -2.92, "lower_mark_eV": -5.0, "upper_mark_eV": -1.2}, "Co 3d": {"electrons_per_atom": 7.8, "centre_eV": -2.91, "lower_mark_eV": -5.0, "upper_mark_eV": -1.4}}, "states_at_the_fermi_level_per_eV_per_atom": 0.35, "mean_states_per_eV_per_atom_in_ranges_from_the_fermi_level": {"−1.5 to 0 eV": 0.77, "−0.3 to 0 eV": 0.33, "0 to 0.3 eV": 0.41, "0 to 1.5 eV": 0.8}, "shares_at_the_fermi_level_percent": {"Fe 3d": 51, "Co 3d": 25, "the rest": 25}, "states_at_the_fermi_level_per_eV_per_atom_of_its_element": {"Fe 3d": 0.29, "Co 3d": 0.23}}, "ground_state": {"method": "r²SCAN", "program": "our DFT code", "energy_above_hull_meV_per_atom": 27, "magnetic_order": "ferromagnetic"}, "notes_on_the_results": {"notes": ["Within 1.5 eV of the Fermi level the density of states, per eV and atom and averaged over about 0.1 eV, is highest (1.82) at the lower end of that range. Within 1.5 eV of the Fermi level it is lowest (0.32) at −0.35 eV.", "The remaining notes are on the crystal's structure and ground state.", "Another structure of this formula, one from the Materials Project in space group Im-3m, lies 27 meV per atom below the crystal."]}, "run_times": {"this_property": ["Our DFT code, r²SCAN single point with density of states (8 atoms, 13×13×13 k-mesh, 25×25×25 k-mesh for the density of states, spin-polarised): 9.2 min on 16 vCPUs (Intel Xeon)."]}}